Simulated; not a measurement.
{"formula": "Sr2AgIrO6", "space_group": "P-1", "property": "electric field gradients and quadrupole couplings", "method": {"name": "r²SCAN", "program": "dft", "known_error": "These runs use the DFT code's usual PAW data, as the ground state did."}, "notes": ["The gradients are for atoms at rest. Vzz is the tensor's principal value of largest size. A coupling is the size of eQVzz/h, for the isotope's tabulated quadrupole moment Q (Stone, IAEA, INDC(NDS)-0833, 2021). A site's number counts its element's sites in the structure's order.", "Spin–orbit coupling is left out, which can move the gradients at and beside Ir. In our tests it moved some heavy elements' by next to nothing, and Bi's in Bi₂Se₃ by over half.", "The gradients are those of the magnetic state, whose order, uneven filling of the orbitals or slight distortion can give a site a gradient or an asymmetry that the structure's symmetry forbids. Where it makes a site's atoms differ, the largest is given. An NQR line leaves out the hyperfine field of that order, which would split it.", "The gradient at Ir depends on how its open d shell is filled, which spin–orbit coupling, left out here, can change. In our tests on four salts of Fe with nearly degenerate d orbitals, the splittings were mostly 1.6 to 3 times too large.", "The remaining notes are on the crystal's structure and ground state.", "The magnetic orders were compared without spin–orbit coupling, which is strong on Ir, and can change which is lowest.", "r²SCAN can choose the wrong magnetic order, or give one to a crystal that really has none."], "caution": "Some of these results are doubtful; see the notes after them.", "values": {"sites": {"Ag": {"Vzz_1e21_V_per_m2": -5.4, "asymmetry": 0.37}, "Sr1": {"Vzz_1e21_V_per_m2": -5.06, "asymmetry": 0.86, "isotope": "87Sr", "quadrupole_coupling_size_MHz": 37.3, "highest_NQR_line_MHz": 5.83}, "Sr2": {"Vzz_1e21_V_per_m2": -5.1, "asymmetry": 0.61, "isotope": "87Sr", "quadrupole_coupling_size_MHz": 37.6, "highest_NQR_line_MHz": 6.08}, "Ir": {"Vzz_1e21_V_per_m2": -12.4, "asymmetry": 0.56, "Vzz_axis": "towards a neighbouring O", "isotope": "191Ir", "quadrupole_coupling_size_MHz": 244, "highest_NQR_line_MHz": 128}, "O1": {"Vzz_1e21_V_per_m2": 10.7, "asymmetry": 0.48, "isotope": "17O", "quadrupole_coupling_size_MHz": 6.63, "highest_NQR_line_MHz": 1.91}, "O2": {"Vzz_1e21_V_per_m2": 7.05, "asymmetry": 0.36, "isotope": "17O", "quadrupole_coupling_size_MHz": 4.37, "highest_NQR_line_MHz": 1.28}, "O3": {"Vzz_1e21_V_per_m2": 10.1, "asymmetry": 0.47, "isotope": "17O", "quadrupole_coupling_size_MHz": 6.26, "highest_NQR_line_MHz": 1.81}, "O4": {"Vzz_1e21_V_per_m2": 9.99, "asymmetry": 0.39, "isotope": "17O", "quadrupole_coupling_size_MHz": 6.18, "highest_NQR_line_MHz": 1.8}, "O5": {"Vzz_1e21_V_per_m2": 6.11, "asymmetry": 0.43, "isotope": "17O", "quadrupole_coupling_size_MHz": 3.78, "highest_NQR_line_MHz": 1.1}, "O6": {"Vzz_1e21_V_per_m2": 11.0, "asymmetry": 0.11, "isotope": "17O", "quadrupole_coupling_size_MHz": 6.82, "highest_NQR_line_MHz": 2.04}}}, "structure": {"cell": {"a": 5.815, "b": 6.119, "c": 7.799, "alpha": 86.46, "beta": 87.59, "gamma": 82.81}, "sites": [["Ag", "2i", 0.2419, 0.2532, 0.2514], ["Sr", "2i", 0.2573, 0.7398, 0.4898], ["Sr", "2i", 0.2634, 0.7755, 0.0044], ["Ir", "2i", 0.2397, 0.2516, 0.7514], ["O", "2i", 0.0615, 0.5789, 0.2557], ["O", "2i", 0.0896, 0.0024, 0.6998], ["O", "2i", 0.1742, 0.187, 0.9926], ["O", "2i", 0.3077, 0.3206, 0.5107], ["O", "2i", 0.3982, 0.4931, 0.7992], ["O", "2i", 0.4655, 0.94, 0.2383]], "relaxed_in": "r²SCAN", "starting_structure": "a calculated one from the Alexandria database"}, "ground_state": {"method": "r²SCAN", "program": "dft", "energy_above_hull_meV_per_atom": 28, "magnetic_order": "antiferromagnetic", "kind_of_order_is_decided_in_this_method": false}, "notes_on_the_results": {"notes": ["By Löwdin's projections in the DFT code, Ir's d orbitals hold 6.55 electrons, and dxy + dx²−y² − (dxz + dyz)/2 − dz² is 0.00, with z along the axis of Vzz. These counts move charge from anions to cations, so they compare only between sites with like neighbours, and to about 0.03 electron. A positive imbalance makes Vzz more positive, but uneven p orbitals, which aren't counted, often outweigh it.", "The gradient at Ir is less sure than the known error says.", "Where the asymmetry is near 1, Vzz's sign and axis say little.", "The remaining notes are on the crystal's structure and ground state.", "The crystal's relaxation began in space group R3 with 10 atoms in the primitive cell, and didn't keep that symmetry.", "The magnetic order is undecided, since the states that were compared may fill their orbitals differently.", "Without a U, the gap in r²SCAN of a compound with moments on an open d shell can be several times too narrow."]}, "run_times": {"this_property": ["r²SCAN single point with electric field gradients (40 atoms, 216 k-points, spin-polarised): 3.0 min on 16 vCPUs (Intel Xeon).", "r²SCAN single point (40 atoms, 216 k-points, spin-polarised): 6.1 min on 16 vCPUs (AMD EPYC).", "Together these used 2.4 vCPU-hours."]}}